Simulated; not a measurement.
{"formula": "Fe3Rh4Ga", "space_group": "P4/mmm", "property": "orbital make-up of the electronic states", "method": {"name": "r²SCAN, with Löwdin's projections of the states", "program": "our DFT code", "known_error": "In our tests on 61 crystals, our DFT code and VASP agreed within 0.05 eV on a centre and 1 point on a share nine times in ten, but another choice of orbitals often changes a share by 10 to 60% of itself, and typically moves a centre by 0.1 eV, or by 0.3 for an early metal's d and 0.7 for a metal's p."}, "notes": ["Our DFT code projects the states on free atoms' orbitals, made orthogonal by Löwdin's method, and our own script averages over energy, so counts and shares are approximate.", "A shell's centre is the mean energy of the middle 80% of its filled states, over all its element's atoms, and its marks are the means around their 10% and 90% points. Its count includes its share of the bonds, so a formally empty shell has one too.", "Energies are from the Fermi level, and states are counted down to −12 eV, or −17 for Ga 4s and Ga 4p. A shell may have gaps between its marks, so its centre is a mean and needn't be a level. Weight in a distant band can pull a mark far out, and the centre too.", "Densities of states are of both spins, and are converged to about 5%, except beside narrow peaks and in dips. Those at the Fermi level are averaged over about 0.1 eV, so beside a steep edge they take in its tail.", "The rest of the states lies in shells that aren't named, such as most elements' outer s, or in no orbital, as between the atoms. Most metals' empty p shells aren't projected on, so their neighbours' counts and shares take in part of that weight.", "The remaining notes are on the crystal's structure and ground state.", "r²SCAN puts the magnetic metals Cr, Fe and Co too low in energy beside many of their compounds, so one that has been made can seem unstable, most of all where that element is among its competing phases.", "r²SCAN can give a metal moments that are too large, or that the real one lacks, and can choose the wrong order."], "caution": "The crystal's structure or ground state is in some doubt; see the notes after the results.", "structure": {"cell": {"a": 4.231, "c": 5.983}, "sites": [["Fe", "1a", 0, 0, 0], ["Fe", "1b", 0, 0, 0.5], ["Fe", "1c", 0.5, 0.5, 0], ["Rh", "4i", 0, 0.5, 0.2502], ["Ga", "1d", 0.5, 0.5, 0.5]], "relaxed_in": "r²SCAN", "starting_structure": "a calculated one from the Alexandria database"}, "values": {"filled_shells": {"Fe 3d": {"electrons_per_atom": 6.4, "centre_eV": -4.05, "lower_mark_eV": -5.9, "upper_mark_eV": -1.6}, "Rh 4d": {"electrons_per_atom": 8.4, "centre_eV": -3.35, "lower_mark_eV": -5.7, "upper_mark_eV": -1.6}, "Ga 4s": {"electrons_per_atom": 1.2, "centre_eV": -7.84, "lower_mark_eV": -9.5, "upper_mark_eV": -2.7}, "Ga 4p": {"electrons_per_atom": 2.4, "centre_eV": -4.42, "lower_mark_eV": -6.7, "upper_mark_eV": -1.5}}, "states_at_the_fermi_level_per_eV_per_atom": 0.64, "mean_states_per_eV_per_atom_in_ranges_from_the_fermi_level": {"−1.5 to 0 eV": 0.44, "−0.3 to 0 eV": 0.41, "0 to 0.3 eV": 0.87, "0 to 1.5 eV": 1.15}, "shares_at_the_fermi_level_percent": {"Fe 3d": 67, "Rh 4d": 23, "Ga 4p": 3, "Ga 4s": 1, "the rest": 6}, "states_at_the_fermi_level_per_eV_per_atom_of_its_element": {"Fe 3d": 1.15, "Rh 4d": 0.3, "Ga 4s": 0.03, "Ga 4p": 0.15}}, "ground_state": {"method": "r²SCAN", "program": "our DFT code", "energy_above_hull_meV_per_atom": 1, "magnetic_order": "ferromagnetic"}, "notes_on_the_results": {"notes": ["Within 1.5 eV of the Fermi level the density of states, per eV and atom and averaged over about 0.1 eV, is highest (1.45) at +1.20 eV. Within 1.5 eV of the Fermi level it is lowest (0.097) at −0.60 eV.", "The remaining notes are on the crystal's structure and ground state.", "The ground state leaves out spin–orbit coupling, which is strong on Rh, and can change or remove the moments, and with them the order and any gap."]}, "run_times": {"this_property": ["Our DFT code, r²SCAN single point with density of states (8 atoms, 486 k-points, 2,816-point k-mesh for the density of states, spin-polarised): 39 s on 16 vCPUs (AMD EPYC)."]}}